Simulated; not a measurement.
{"series": "Loss of NCO from MMe(NCO) as a radical, in the gas", "what_changes": "the central atom, M", "about": "These values are gathered from the members' own records, and the series may have further members that aren't given here. A pair of members is compared in the methods that have both. The methods disagree on it if two put it in opposite orders, each by more than any stated margin, and it's otherwise too close to tell if one is within that margin. Signs are counted likewise. A percentage is null where the mean size is within the margin. Agreement between methods doesn't show that they're right.", "quantities": [{"quantity": "the reaction's enthalpy at 298 K, in kJ/mol", "methods_and_checks": ["Single points, in Gaussian bases, on PBE0-D3(BJ) structures, with shared vibrational and spin–orbit terms. CCSD(T) is in a triple-zeta basis, with MP2's correction to quadruple zeta. A member may never have been made. The check that follows covers only the members that are marked as within it. On 36 measured main-group bond enthalpies (nearly all to H, halogens or alkyls, and none of them to Ga or In), ωB97M-V is off by a mean of 10 kJ/mol (3.1%), and passes the marks that were set beforehand."], "members": [{"member": "ZnMe(NCO)", "ωB97M-V": 445.1, "PBE0-D3(BJ)": 438.0, "r²SCAN-D4": 433.0, "ωB97M(2)": 454.3, "CCSD(T)": 460.1}, {"member": "SeMe(NCO)", "ωB97M-V": 249.9, "PBE0-D3(BJ)": 257.1, "r²SCAN-D4": 246.6, "ωB97M(2)": 261.3, "CCSD(T)": 251.2}, {"member": "TeMe(NCO)", "note": "TeMe has a degenerate ground state, whose spin–orbit lowering (about 22 kJ/mol to first order) is treated only roughly, and may be missed in part or wholly. Every method shares that error.", "ωB97M-V": 245.4, "PBE0-D3(BJ)": 251.2, "r²SCAN-D4": 240.7, "ωB97M(2)": 256.5, "CCSD(T)": 248.2}], "agreement": {"margin": 4.0, "all methods": {"on_each_member's_sign": {"agree": 3, "disagree": 0}, "on_each_pair's_order": {"agree": 2, "disagree": 0, "too_close_to_tell": 1}}, "PBE0-D3(BJ) against ωB97M-V": {"on_each_member's_sign": {"agree": 3, "disagree": 0}, "on_each_pair's_order": {"agree": 3, "disagree": 0}, "mean_difference": 1.97, "mean_absolute_difference_as_percent_of_the_mean_size": 2.1, "mean_absolute_difference_in_changes_between_members_as_percent_of_their_mean_size": 7.2}, "r²SCAN-D4 against ωB97M-V": {"on_each_member's_sign": {"agree": 3, "disagree": 0}, "on_each_pair's_order": {"agree": 3, "disagree": 0}, "mean_difference": -6.7, "mean_absolute_difference_as_percent_of_the_mean_size": 2.1, "mean_absolute_difference_in_changes_between_members_as_percent_of_their_mean_size": 4.4}, "ωB97M(2) against ωB97M-V": {"on_each_member's_sign": {"agree": 3, "disagree": 0}, "on_each_pair's_order": {"agree": 3, "disagree": 0}, "mean_difference": 10.6, "mean_absolute_difference_as_percent_of_the_mean_size": 3.4, "mean_absolute_difference_in_changes_between_members_as_percent_of_their_mean_size": 1.1}, "CCSD(T) against ωB97M-V": {"on_each_member's_sign": {"agree": 3, "disagree": 0}, "on_each_pair's_order": {"agree": 2, "disagree": 0, "too_close_to_tell": 1}, "mean_difference": 6.37, "mean_absolute_difference_as_percent_of_the_mean_size": 2.0, "mean_absolute_difference_in_changes_between_members_as_percent_of_their_mean_size": 6.9}}}, {"quantity": "the length of the bond that breaks, in Å", "methods_and_checks": ["Relaxed in PBE0-D3(BJ), in the DFT code. On 33 measured gas-phase bond lengths, PBE0-D3(BJ) is off by a mean of 0.009 Å (0.5%), and passes the marks that were set beforehand."], "members": [{"member": "ZnMe(NCO)", "PBE0-D3(BJ)": 1.793}, {"member": "SeMe(NCO)", "PBE0-D3(BJ)": 1.837}, {"member": "TeMe(NCO)", "PBE0-D3(BJ)": 2.013}]}]}